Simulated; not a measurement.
{"formula": "Ag2MoI4O14", "space_group": "C2/c", "property": "Bader charges", "method": {"name": "r²SCAN, with Bader's analysis of the density", "program": "our DFT code", "known_error": "In our tests on over 100 crystals, our DFT code's and VASP's mean charges of an element differed by 0.01 e in the median, and by about 0.3 e at most, in perchlorates, where our DFT code's match a calculation with all the electrons."}, "notes": ["Sites are numbered by element in the order of the structure's list, and are given only where an element's atoms differ by 0.05 e or more.", "A Bader charge is not an oxidation state: in a salt it's usually smaller, and in an alloy it also counts how the atoms share the space.", "Our own script averages the atoms' charges, and gives any maximum of the density on a bond between two like atoms of a non-metal or metalloid to those atoms.", "The values leave out spin–orbit coupling.", "The remaining notes are on the crystal's structure and ground state.", "r²SCAN puts Cu's and Ag's filled d levels too high, so such a compound's gap is typically 0.8 to 1.5 eV too narrow, and can close."], "values": {"mean_charges_e": {"Ag": 0.78, "Mo": 2.8, "I": 2.7, "O": -1.08}, "charges_of_unlike_sites_e": {"O1": -1.11, "O2": -1.07, "O3": -0.91, "O4": -1.18, "O5": -1.11, "O6": -1.11, "O7": -1.1}, "mean_basin_volumes_Å3": {"Ag": 19.0, "Mo": 9.1, "I": 15.8, "O": 14.3}}, "structure": {"cell": {"a": 12.571, "b": 5.702, "c": 17.516, "beta": 99.07}, "sites": [["Ag", "8f", 0.1747, -0.0014, 0.4615], ["Mo", "4e", 0, 0.9264, 0.25], ["I", "8f", 0.0435, 0.4134, 0.5886], ["I", "8f", 0.2125, 0.5048, 0.8265], ["O", "8f", 0.0128, 0.151, 0.8592], ["O", "8f", 0.0493, 0.3062, 0.9976], ["O", "8f", 0.1093, 0.1107, 0.2552], ["O", "8f", 0.1146, 0.3707, 0.7491], ["O", "8f", 0.1224, 0.3899, 0.3907], ["O", "8f", 0.1619, 0.2553, 0.5681], ["O", "8f", 0.2362, 0.2547, 0.1213]], "relaxed_in": "r²SCAN", "starting_structure": "a measured one from the Crystallography Open Database"}, "ground_state": {"method": "r²SCAN", "program": "our DFT code", "energy_above_hull_meV_per_atom": 0, "magnetic_order": "none"}, "run_times": {"this_property": ["Our DFT code, r²SCAN single point with Bader charges (42 atoms, 80 k-points): 40 s on 16 vCPUs (AMD EPYC)."]}}